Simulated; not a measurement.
{"formula": "NiVTe", "space_group": "P-3m1", "property": "relaxed structure and formation energy", "method": {"name": "r²SCAN+rVV10", "program": "dft", "known_error": "On layered crystals in our tests, it missed measured formation enthalpies by 0.08 eV per atom and volumes by 1.9% on average. Its competing phases and elements may have used any of our builds. Put on one zero, their energies agreed within 0.13 meV per atom in nine of ten, but about one magnetic run in fifty ended in another state."}, "notes": ["A learned potential took the relaxation's first steps, and DFT finished it. No distortion of lower symmetry was looked for, except any that an order of spins or orbitals brings, so the crystal may be unstable against one.", "The values with spin–orbit coupling rest on a further run, with no atom moved and the spins started along c. All the others leave it out.", "The hull is built from a list of measured and predicted phases of these elements, in the same method. Most of those were relaxed by a learned potential and then loosely by DFT, which in a few left the potential's cell as it was.", "In our tests the cohesive energies of 22 transition metals missed by 0.4 eV per atom on average, and a compound carries its elements' errors in proportion.", "The states at the Fermi level are averaged over about 0.1 eV.", "The formation energy is relative to ferromagnetic fcc Ni, bcc V and trigonal Te.", "Our list of phases has no other structure of this formula, so none was compared.", "r²SCAN+rVV10 can give a metal moments that are too large, or that the real one lacks, and can choose the wrong order."], "caution": "Some of these results are doubtful; see the notes after them.", "values": {"formation_energy_eV_per_atom": -0.27, "energy_above_hull_meV_per_atom": 157, "cohesive_energy_eV_per_atom": 4.39, "band_gap_eV": 0.0, "states_at_fermi_level_per_eV_per_atom": 0.74, "unenhanced_sommerfeld_coefficient_mJ_per_K2_per_mol_of_atoms": 1.74, "density_g_per_cm3": 7.08, "volume_Å3_per_atom": 18.55, "magnetic_order": "ferrimagnetic", "kind_of_order_is_decided_in_this_method": false, "net_moment_μB_per_formula_unit": 0.12, "formation_energy_with_spin_orbit_eV_per_atom": -0.264, "band_gap_with_spin_orbit_eV": 0.0, "states_at_fermi_level_with_spin_orbit_per_eV_per_atom": 0.74, "dimensions_of_bonding": 2, "is_polar": false, "nearest_neighbours_Å": {"Ni–Ni": 2.44, "Ni–V": 2.46, "Ni–Te": 2.58}, "neighbours": {"Ni": "1 Ni at 2.44 Å, 6 V (3 at 2.46 and 3 at 2.91 Å) and 3 Te at 2.58 Å", "V": "6 Ni (3 at 2.46 and 3 at 2.91 Å), 3 V at 2.55 Å and 4 Te (1 at 2.78 and 3 at 2.96 Å)", "Te": "3 Ni at 2.58 Å and 4 V (1 at 2.78 and 3 at 2.96 Å)"}, "lowest_mixture_of_other_formulas": [{"formula": "VTe", "space_group": "P6_3/mmc", "share_of_atoms": 0.5, "formation_energy_eV_per_atom": -0.633, "structure_is_from": "the Materials Project"}, {"formula": "VNi3", "space_group": "I4/mmm", "share_of_atoms": 0.333, "formation_energy_eV_per_atom": -0.228, "structure_is_from": "the Materials Project"}, {"formula": "NiTe", "space_group": "R3m", "share_of_atoms": 0.167, "formation_energy_eV_per_atom": -0.208, "structure_is_by_analogy": true}], "energy_above_that_mixture_meV_per_atom": 157}, "structure": {"cell": {"a": 4.072, "c": 7.752}, "sites": [["Ni", "2c", 0, 0, 0.1574], ["V", "2d", "1/3", "2/3", 0.0634], ["Te", "2d", "1/3", "2/3", 0.7054]], "relaxed_in": "r²SCAN+rVV10", "before_relaxation": {"source": "a calculated one from the Alexandria database", "space_group": "P-3m1", "cell": {"a": 4.093, "c": 8.032}, "sites": [["Ni", "2c", 0, 0, 0.1546], ["V", "2d", "1/3", "2/3", 0.0569], ["Te", "2d", "1/3", "2/3", 0.7122]]}}, "notes_on_the_results": {"notes": ["Another order lies about as low in the rougher runs, and the net moment is small, so the kind of order isn't decided.", "Through its 3 Te, Ni shares edges with 3 V, and corners with 6 Ni (Ni–Te–Ni 104°) and 6 V. Through its 4 Te, V shares edges with 3 Ni and 3 V, and corners with 6 Ni and 6 V (V–Te–V 87°).", "The strongest bonds, judged by their lengths, form layers, and the shortest contact between those is Te–Te at 3.96 Å."]}, "run_times": {"relaxation_and_ground_state": ["The learned potential PET-OMat, first guess at the structure, which DFT may not use (6 atoms): 13 s on 4 vCPUs (AMD EPYC).", "r²SCAN+rVV10 single point, 13 runs (6 atoms): from 10 s (450 k-points, light settings) to 25 s (450 k-points, spin-polarised, light settings) on 4 vCPUs (AMD EPYC), summing to 3.5 min.", "r²SCAN+rVV10 single point, 12 runs (12 atoms, spin-polarised, light settings): from 7 s (225 k-points) to 17 s (288 k-points) on 16 vCPUs (AMD EPYC), summing to 2.5 min.", "r²SCAN+rVV10 relaxation, 11 runs (spin-polarised): from 15 s (6 atoms, 405 k-points, 7 steps) to 55 s (6 atoms, 405 k-points, 11 steps) on 16 vCPUs (AMD EPYC), summing to 6.0 min.", "r²SCAN+rVV10 single point (6 atoms, 108 k-points, spin-polarised): 45 s on 4 vCPUs (AMD EPYC).", "r²SCAN+rVV10 single point with band energies (6 atoms, 1,152 k-points, bands at 257 k-points, spin-polarised): 23 s on 16 vCPUs (AMD EPYC).", "r²SCAN+rVV10 single point with density of states (6 atoms, 196 k-points, 1,568-point k-mesh for the density of states, spin-polarised): 17 s on 16 vCPUs (AMD EPYC).", "r²SCAN+rVV10+SOC single point with density of states (6 atoms, 196 k-points, 1,568-point k-mesh for the density of states): 28 s on 16 vCPUs (AMD EPYC).", "Together these used 2.9 vCPU-hours."]}}